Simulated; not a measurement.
{"formula": "YIrCu4", "space_group": "F-43m", "property": "plasma frequency and Fermi velocity", "method": {"name": "r²SCAN", "program": "The DFT code and BoltzTraP2 26.3.1", "known_error": "In our tests on 28 metals, its plasma frequencies missed the measured ones by 13% in the median and were mostly too high, most of all in the magnets Fe and FeSn, at 1.7 and 2.6 times the measured."}, "notes": ["BoltzTraP2 interpolated the bands from 84 irreducible k-points. The sums over the Fermi surface are at 300 K, without spin–orbit coupling. The plasma frequency is Drude's, unscreened. All electrons are taken to have one mean free path λ, which isn't calculated. Correlations that make electrons heavier are left out."], "structure": {"cell": {"a": 6.964}, "sites": [["Y", "4a", 0, 0, 0], ["Ir", "4c", 0.25, 0.25, 0.25], ["Cu", "16e", 0.6239, 0.6239, 0.6239]], "relaxed_in": "r²SCAN", "starting_structure": "a calculated one from the Alexandria database"}, "values": {"plasma_frequency_eV": 3.42, "rms_fermi_velocity_1e5_m_per_s": 3.01, "resistivity_times_mean_free_path_1e-16_ohm_m2": 14.7}, "ground_state": {"method": "r²SCAN", "program": "dft", "energy_above_hull_meV_per_atom": 95, "magnetic_order": "none"}, "notes_on_the_results": {"notes": ["On their own k-mesh, these sums have 0.70 states per eV and atom at the Fermi level."]}, "run_times": {"this_property": ["r²SCAN single point with band energies, 3 runs (6 atoms, 8×8×8 k-mesh): from 18 s (bands at 84 k-points) to 67 s (bands at 320 k-points) on 4 vCPUs (Intel Xeon), summing to 1.7 min.", "BoltzTraP2, band interpolation and Boltzmann transport, 2 runs (6 atoms, 4 bands): 3 s (45 irreducible k-points) and 3 s (84 irreducible k-points) on 4 vCPUs (AMD EPYC).", "Together these used 7.3 vCPU-minutes."]}}